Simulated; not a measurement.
{"formula": "Rb3BiO3", "space_group": "P2_13", "property": "large polarons", "method": {"name": "r²SCAN, by Fröhlich's model and Feynman's solution of it, from the band masses, the Born charges and the vibrations at Γ", "program": "dft", "known_error": "In our tests on six simple semiconductors and halides, the electrons' coupling lay within 20% of the value that follows from measurements in five (listed by Devreese, arXiv:cond-mat/0004497) and was half of it in CuCl (whose measured phonon we took from memory), and holes, edges of d or f bands and compounds of Pb, Bi or Po weren't tested."}, "notes": ["Spin–orbit coupling is left out. Where an edge is made of the levels of Bi, other than s levels, it can change that carrier's mass severalfold, and the other values change with the mass.", "Masses are in electron masses, at the polar phonons' energy from each band edge, and α is the Fröhlich coupling. The model leaves out short-range forces, which can trap a carrier whatever its α.", "Here k is in the reciprocal vectors of the cell that is given."], "caution": "Some of these results are doubtful; see the notes after them.", "structure": {"cell": {"a": 8.784}, "sites": [["Rb", "4a", 0.0238, 0.0238, 0.0238], ["Rb", "4a", 0.2856, 0.2856, 0.2856], ["Rb", "4a", 0.7906, 0.7906, 0.7906], ["Bi", "4a", 0.5161, 0.5161, 0.5161], ["O", "12b", 0.0042, 0.214, 0.4405]], "relaxed_in": "r²SCAN", "starting_structure": "a calculated one from the Materials Project"}, "values": {"electron_frohlich_coupling": 6.21, "electron_polaron_binding_meV": null, "electron_polaron_mass_m_e": null, "hole_frohlich_coupling": 18.4, "hole_polaron_binding_meV": null, "hole_polaron_mass_m_e": null, "mean_longitudinal_polar_phonon_meV": 31}, "ground_state": {"method": "r²SCAN", "program": "dft", "energy_above_hull_meV_per_atom": 0, "magnetic_order": "none"}, "notes_on_the_results": {"notes": ["ε∞ is 3.07 and ε₀ is 7.52, and 1/ε∞ − 1/ε₀, as a mean over directions, is 0.193. The longitudinal polar modes that screen most lie between 13 and 71 meV. One mean stands for them only roughly.", "Electrons, at a point near k = (0.47, 0.44, 0.46): the conductivity mass is 2.2, and α uses ⟨√m⟩² = 2.1, over 2 bands. Summed over the polar modes, α is 6.21, and with a mean phonon of 31 meV the length √(ħ/2mω) is 7.7 Å. The polaron is bound by 214 meV, and its mass is 18. The bands' mixing, which is left out, would make the polaron heavier. The polaron's binding and mass count as no value, since so strongly coupled a carrier may well trap itself and hop, which a large polaron's model doesn't describe.", "Holes, at a point near k = (0.4, 0.4, 0.4): the conductivity mass is 14, and α uses ⟨√m⟩² = 18, over 4 bands. Summed over the polar modes, α is 18.43, and with a mean phonon of 31 meV the length √(ħ/2mω) is 2.6 Å. The polaron is bound by 1190 meV, and its mass is 36000. The bands' mixing, which is left out, would make the polaron heavier. By direction and band, the masses run from about 7.5 to 50 or more, so one mass stands for them only roughly. The polaron's binding and mass count as no value, since so strongly coupled a carrier may well trap itself and hop, which a large polaron's model doesn't describe.", "The remaining notes are on the crystal's structure and ground state.", "Learned potentials relaxed some other structures of this formula and put them higher, and DFT didn't calculate them, so one may still be lower.", "Without spin–orbit coupling, a wide gap in r²SCAN of an oxide of Bi is typically within about 10% of the measured edge of absorption."]}, "run_times": {"this_property": ["r²SCAN DFPT Γ-point phonons, permittivity and Born charges with their ground state (28 atoms, 3×3×3 k-mesh, further k-points of its own for the field's response): 84 s on 16 vCPUs (AMD EPYC).", "r²SCAN single point with band energies, 2 runs (28 atoms, 3×3×3 k-mesh): 78 s (bands at 133 k-points) and 1.8 min (bands at 393 k-points) on 16 vCPUs.", "r²SCAN single point with band energies (28 atoms, 3×3×3 k-mesh, bands at 1 k-point): 28 s on 4 vCPUs (Intel Xeon).", "Together these used 74 vCPU-minutes."]}}